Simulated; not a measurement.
{"formula": "Y3Co2Al3", "space_group": "Pnma", "property": "relaxed structure and formation energy", "method": {"name": "r²SCAN", "program": "dft", "known_error": "On magnetic metals in our tests, it missed measured formation enthalpies by 0.08 eV per atom and volumes by 2% on average. Its competing phases and elements may have used any of our builds. Put on one zero, their energies agreed within 0.13 meV per atom in nine of ten, but about one magnetic run in fifty ended in another state."}, "notes": ["A learned potential took the relaxation's first steps, and DFT finished it. No distortion of lower symmetry was looked for, except any that an order of spins or orbitals brings, so the crystal may be unstable against one.", "The hull is built from a list of measured and predicted phases of these elements, in the same method. Most of those were relaxed by a learned potential and then loosely by DFT, which in a few left the potential's cell as it was.", "In our tests the cohesive energies of 22 transition metals missed by 0.4 eV per atom on average, and a compound carries its elements' errors in proportion.", "The states at the Fermi level are averaged over about 0.1 eV.", "A label such as Y1 counts that element's sites, in the structure's order.", "The formation energy is relative to hcp Y (ferromagnetic in r²SCAN, unlike the real metal; the moments lower that metal by about 40 meV per Y atom), ferromagnetic fcc Co (lower in r²SCAN than its usual form) and fcc Al.", "Our list of phases has no other structure of this formula, so none was compared.", "r²SCAN puts the magnetic metals Cr, Fe and Co too low in energy beside many of their compounds, so one that has been made can seem unstable, most of all where that element is among its competing phases. In our tests, the formation energies of CoSb, Co₂P, Zr₂Co, HfCo₂, FeGe, FeSi and Cr₃Si lay about 0.1 to 0.2 eV per atom above measured ones, but those of Pt's alloys with Cr or Fe (CrPt₃, FePt, FePt₃ and Fe₃Pt) lay about as far below.", "r²SCAN can give a metal moments that are too large, or that the real one lacks, and can choose the wrong order."], "structure": {"cell": {"a": 7.506, "b": 14.847, "c": 5.769}, "sites": [["Y", "4c", 0.1745, 0.25, 0.1353], ["Y", "8d", 0.0353, 0.1077, 0.6141], ["Co", "8d", 0.1309, 0.605, 0.8796], ["Al", "4c", 0.3291, 0.25, 0.6141], ["Al", "8d", 0.1646, 0.0365, 0.1044]], "relaxed_in": "r²SCAN", "before_relaxation": {"source": "a calculated one from the Alexandria database", "space_group": "Pnma", "cell": {"a": 7.422, "b": 14.909, "c": 5.79}, "sites": [["Y", "4c", 0.1676, 0.25, 0.1362], ["Y", "8d", 0.0322, 0.1076, 0.61], ["Co", "8d", 0.1373, 0.6057, 0.8777], ["Al", "4c", 0.3232, 0.25, 0.6164], ["Al", "8d", 0.1601, 0.0365, 0.0997]]}}, "values": {"formation_energy_eV_per_atom": -0.359, "energy_above_hull_meV_per_atom": 53, "cohesive_energy_eV_per_atom": 4.43, "band_gap_eV": 0.0, "states_at_fermi_level_per_eV_per_atom": 0.76, "unenhanced_sommerfeld_coefficient_mJ_per_K2_per_mol_of_atoms": 1.78, "density_g_per_cm3": 4.81, "volume_Å3_per_atom": 20.09, "magnetic_order": "antiferromagnetic", "kind_of_order_is_decided_in_this_method": true, "net_moment_μB_per_formula_unit": 0.0, "dimensions_of_bonding": 3, "is_polar": false, "nearest_neighbours_Å": {"Co–Al": 2.43, "Y–Co": 2.85}, "neighbours": {"Y1": "4 Co (2 at 2.96 and 2 at 3.15 Å), 5 Al at 2.97 to 3.22 Å and 6 Y (2 at 3.63, 2 at 3.72 and 2 at 3.82 Å)", "Y2": "3 Co (1 at 2.85, 1 at 3.11 and 1 at 3.18 Å), 7 Al at 3.05 to 3.27 Å and 4 Y at 3.50 to 3.82 Å [1 more Co at 3.58 Å]", "Co": "4 Al at 2.43 to 2.56 Å and 5 Y at 2.85 to 3.18 Å", "Al1": "2 Co at 2.56 Å (114° apart) and 7 Y at 2.97 to 3.22 Å", "Al2": "3 Co (1 at 2.43, 1 at 2.44 and 1 at 2.48 Å), 1 Al at 2.95 Å and 6 Y at 3.08 to 3.27 Å"}, "shortest_distances_of_other_pairs_Å": {"Co–Co": 3.94}, "lowest_mixture_of_other_formulas": [{"formula": "Y8CoAl3", "space_group": "P6_3mc", "share_of_atoms": 0.45, "formation_energy_eV_per_atom": -0.295, "structure_is_by_analogy": true}, {"formula": "CoAl", "space_group": "Pm-3m", "share_of_atoms": 0.425, "formation_energy_eV_per_atom": -0.537, "structure_is_from": "the Materials Project"}, {"formula": "Y3Al2", "space_group": "I4/mcm", "share_of_atoms": 0.125, "formation_energy_eV_per_atom": -0.4, "structure_is_by_analogy": true}], "energy_above_that_mixture_meV_per_atom": 53}, "run_times": {"relaxation_and_ground_state": ["The learned potential PET-OMat, first guess at the structure, which DFT may not use (32 atoms): 11 s on 4 vCPUs (Intel Xeon).", "r²SCAN single point (32 atoms, 18 k-points, spin-polarised): 2.5 min on 4 vCPUs (Intel Xeon).", "r²SCAN single point, 47 runs: from 21 s (32 atoms, 80 k-points, light settings) to 13 min (32 atoms, 80 k-points, spin-polarised, light settings) on 16 vCPUs, summing to 2.6 h.", "r²SCAN relaxation, 4 runs (32 atoms, 60 k-points, spin-polarised): from 2.3 min to 3.6 min (both of those: 6 steps) on 16 vCPUs (Intel Xeon), summing to 12 min.", "r²SCAN single point with band energies (32 atoms, 168 k-points, bands at 102 k-points, spin-polarised): 5.5 min on 16 vCPUs (Intel Xeon).", "Together these used 47 vCPU-hours."]}}